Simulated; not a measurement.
{"formula": "MnGa2Cl8", "space_group": "Pc", "property": "effective masses", "method": {"name": "r²SCAN+U+rVV10 without spin–orbit coupling or phonons, as the bare bands' conductivity masses, averaged over each edge's carriers at 300 K", "program": "The DFT code and BoltzTraP2 26.3.1"}, "notes": ["A carrier's mass is the harmonic mean over directions.", "The distance to the next band is the least at one k-point, among the states within 0.1 eV of the edge.", "A density-of-states mass is that of one band with both spins which would hold as many carriers.", "The moments are held in their order, which a real crystal may have lost at 300 K. Another order, even of nearly the same energy, can halve or double a heavy mass.", "These masses can depend strongly on the U, and with the same U two codes differed by a quarter in one of our tests. Real carriers in such a crystal may hop as small polarons, which are left out.", "The remaining notes are on the crystal's structure and ground state.", "In our tests on five chlorides and bromides, the gap in r²SCAN with a U was up to 1.5 eV too narrow.", "r²SCAN+U+rVV10 can choose the wrong magnetic order, or give one to a crystal that really has none."], "caution": "Some of these results are doubtful; see the notes after them.", "values": {"electron_mass_mₑ": 1.4, "electron_masses_by_direction_mₑ": {"normal to the bc plane": 0.71, "along c": 2.2, "along b": 3.0}, "electron_mass_within_layers_mₑ": 1.1, "electron_density_of_states_mass_mₑ": 1.2, "effective_density_of_conduction_states_at_300_K_per_cm3": 3.4e+19, "conduction_bottom_at": "Γ", "distance_to_the_next_conduction_band_of_its_spin_eV": 0.0, "distance_to_the_conduction_bottom_of_the_other_spin_eV": 0.0, "hole_mass_mₑ": 15, "hole_masses_by_direction_mₑ": {"at 6° from the normal to the bc plane": 7.0, "at 6° from c": 30, "along b": 37}, "hole_mass_within_layers_mₑ": 11, "hole_density_of_states_mass_mₑ": 6.9, "effective_density_of_valence_states_at_300_K_per_cm3": 4.5e+20, "valence_top_at": "Γ", "distance_to_the_next_valence_band_of_its_spin_eV": 0.0, "distance_to_the_valence_top_of_the_other_spin_eV": 0.36}, "structure": {"cell": {"a": 6.975, "b": 6.385, "c": 12.627, "beta": 92.87}, "sites": [["Mn", "2a", 0, 0.2492, 0], ["Ga", "2a", 0.1618, 0.0712, 0.2382], ["Ga", "2a", 0.5633, 0.4327, 0.0415], ["Cl", "2a", 0.0539, 0.3871, 0.1921], ["Cl", "2a", 0.1664, 0.0707, 0.577], ["Cl", "2a", 0.2967, 0.4327, 0.9383], ["Cl", "2a", 0.4299, 0.0724, 0.3241], ["Cl", "2a", 0.5391, 0.4073, 0.6871], ["Cl", "2a", 0.6729, 0.1084, 0.0588], ["Cl", "2a", 0.7957, 0.4332, 0.4475], ["Cl", "2a", 0.9282, 0.0874, 0.8188]], "relaxed_in": "r²SCAN+U+rVV10 (U = 1.7 eV on Mn)", "starting_structure": "a calculated one from the Materials Cloud three-dimensional crystals database, as copied in the data set Massive Atomic Diversity"}, "ground_state": {"method": "r²SCAN+U+rVV10", "program": "dft", "energy_above_hull_meV_per_atom": 0, "magnetic_order": "ferromagnetic", "kind_of_order_is_decided_in_this_method": false}, "notes_on_the_results": {"notes": ["The remaining notes are on the crystal's structure and ground state.", "The magnetic order is undecided, since the lowest states are too close to rank with confidence."], "on_the_method": {"known_error": "We have no test on magnets or on bands as narrow as its holes', whose masses depend strongly on the functional and the U, and whose real carriers often hop as small polarons."}}, "run_times": {"this_property": ["r²SCAN+U+rVV10 single point with band energies, 7 runs (22 atoms, 96 k-points, spin-polarised): from 45 s (bands at 1 k-point) to 3.9 min (bands at 320 k-points) on 16 vCPUs (AMD EPYC), summing to 16 min.", "BoltzTraP2, band interpolation and Boltzmann transport (22 atoms, 18 bands, 439 irreducible k-points): 14 s on 4 vCPUs (AMD EPYC).", "Together these used 4.2 vCPU-hours."]}}